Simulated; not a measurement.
{"material": "amorphous La₄₆Hf₃₆Si₁₈ oxide", "nominal_atomic_percent": {"Hf": 13.0, "La": 16.61, "O": 63.9, "Si": 6.5}, "how_its_cells_were_made": "The learned potential PET-MAD-S 1.6 cooled 6 melts of about 99 atoms (starting temperature 4200 to 4500 K) at 92 to 99 K/ps, with its pressure corrected to DFT's, to 45% of their starting temperature, and then to 300 K in a few ps. VASP, in r²SCAN+rVV10 without spin, then relaxed each glass's atoms and volume at 0 K. Springs kept the hot anions from pairing. So fast a quench leaves more disorder than a real glass has, and the composition may really crystallise or unmix.", "cell": "Number 4 of 6. One cell's values scatter about the glass's.", "atoms_in_the_cell": {"Hf": 13, "La": 16, "O": 64, "Si": 7}, "structure": {"method": "A learned potential's quench, last relaxed in r²SCAN+rVV10 by our DFT code.", "cubic_cell_side_angstrom": 11.308, "positions_angstrom": {"Hf": [[5.44, 6.54, 5.59], [5.6, 2.84, 10.55], [7.73, 5.47, 3.28], [0.78, 4.71, 8.27], [8.81, 3.97, 9.08], [10.85, 1.92, 10.34], [2.97, 2.13, 8.6], [4.17, 5.23, 7.87], [11.04, 7.53, 9.26], [6.03, 2.79, 6.88], [3.58, 1.38, 5.16], [4.04, 9.88, 3.87], [6.36, 5.79, 0.29]], "La": [[8.13, 1.93, 1.8], [3.82, 8.11, 10.47], [7.58, 7.63, 8.44], [1.44, 3.59, 3.74], [9.96, 5.77, 0.54], [6.77, 8.96, 1.33], [3.7, 0.32, 0.91], [9.48, 2.84, 5.73], [2.2, 8.25, 6.62], [3.31, 6.83, 2.75], [0.62, 11.22, 4.6], [2.44, 4.53, 11.3], [9.45, 10.96, 7.8], [5.04, 3.49, 2.83], [5.09, 10.41, 7.46], [0.72, 9.03, 1.53]], "O": [[7.82, 6.7, 1.45], [5.36, 4.44, 6.15], [3.6, 2.21, 10.5], [4.31, 1.44, 7.1], [10.38, 4.03, 7.73], [3.49, 6.27, 6.29], [2.26, 9.09, 3.31], [10.52, 7.12, 5.21], [1.06, 0.12, 2.06], [10.67, 7.84, 11.23], [6.47, 7.41, 10.39], [1.03, 6.13, 3.46], [7.58, 10.95, 0.15], [10.84, 1.95, 3.2], [7.08, 8.96, 3.59], [5.55, 10.89, 5.04], [5.02, 7.04, 1.12], [8.86, 9.11, 5.62], [3.41, 5.91, 9.55], [7.22, 4.28, 1.64], [0.94, 2.57, 0.97], [3.89, 8.71, 8.11], [0.09, 9.42, 6.07], [1.66, 1.78, 5.39], [2.99, 10.58, 5.59], [9.75, 3.58, 10.93], [2.22, 7.31, 0.76], [5.82, 6.35, 7.64], [7.34, 1.0, 6.37], [4.89, 3.37, 8.59], [4.83, 4.4, 0.3], [10.27, 0.74, 6.05], [9.4, 1.85, 9.02], [7.06, 4.27, 10.17], [7.65, 0.69, 3.62], [7.6, 6.78, 4.97], [1.2, 9.0, 8.95], [2.97, 4.5, 2.19], [9.69, 8.67, 8.46], [1.14, 2.81, 9.41], [4.39, 8.04, 4.62], [9.23, 6.01, 9.41], [4.65, 9.76, 1.94], [8.06, 3.69, 4.03], [7.21, 10.16, 8.83], [2.49, 0.14, 8.68], [0.06, 0.0, 9.66], [10.18, 1.04, 0.8], [9.78, 5.79, 3.02], [5.78, 1.85, 1.02], [3.67, 0.66, 3.26], [0.51, 5.52, 10.1], [5.72, 2.09, 4.85], [7.76, 3.56, 7.41], [2.17, 10.18, 11.01], [10.59, 9.25, 3.55], [2.52, 3.89, 7.58], [5.18, 10.34, 10.5], [11.01, 4.55, 5.03], [5.64, 5.64, 3.68], [6.36, 1.21, 9.54], [0.73, 6.61, 7.69], [6.43, 8.53, 6.27], [3.5, 3.26, 4.48]], "Si": [[0.13, 1.41, 1.79], [1.48, 10.5, 9.55], [6.65, 11.01, 10.14], [10.92, 5.93, 4.19], [7.48, 8.44, 5.03], [10.35, 8.71, 5.05], [6.69, 0.74, 4.89]]}}, "density": {"method": "The volume that VASP's r²SCAN+rVV10 gave after the learned potential's quench.", "known_error": "It was 4% from the measured density (root mean square) in 45 oxide glasses and dense films.", "g_per_cm3": 6.62}, "thermal_conductivity": {"method": "Calculated by the harmonic theory of Allen and Feldman, in r²SCAN+rVV10 without spin, by our plane-wave PAW DFT code. That relaxed the cell's atoms again at its volume, to 0.003 eV/Å, and found its force constants by perturbation theory, at 500 eV and Γ. They were interpolated to 4×4×4 wavevectors, with the long-ranged forces of the Born charges. A mode's diffusivity sums its couplings to the others by the heat flux, and we gave that sum's delta function a Gaussian's standard deviation of 1 meV, which is four spacings of the lower half of the modes. The modes have Bose–Einstein statistics, and the structure is frozen at every temperature. Anharmonicity, the long free paths of sound waves, any electrons' heat and a film's interfaces are left out.", "known_error": "It usually reads low, and it failed its check on films. For about 55 bulk oxide glasses at room temperature, it gave a median 0.8 of the measured value, and 0.65 to 1.1 for eight in ten. About a quarter of those were measured as diffusivities, which we multiplied by our own heat capacities. For 19 oxide and nitride films the median was 0.8 too, but that range was 0.5 to 1.6, and it predicted the changes between one laboratory's films no better than assuming none. In–Zn and In–Ga–Zn oxides read 0.45 to 0.75, and no oxide of Hf or Zr could be checked. Other temperatures are nearly unchecked, and the cold values can be much lower still, as Si₃N₄'s was at 100 K.", "cautions": ["Some of these results are doubtful; see the notes after them."], "at_300_k_w_per_m_k": 0.682, "along_x_y_and_z_at_300_k_w_per_m_k": [0.662, 0.744, 0.639], "by_temperature_w_per_m_k": {"100 K": 0.375, "150 K": 0.495, "200 K": 0.58, "250 K": 0.64, "300 K": 0.682, "400 K": 0.733, "500 K": 0.762, "600 K": 0.779}, "notes_on_the_results": {"cautions": ["In this cell, some interpolated modes away from Γ are imaginary, and are left out."]}}, "dielectric_response": {"method": "Perturbation theory in r²SCAN+rVV10 by our DFT code, on a shifted 2×2×2 mesh, with the ions' part from the harmonic modes at Γ. One soft mode can dominate that part in a cell.", "known_error": "These weren't themselves checked against measurements. In 356 oxide cells both constants were a median 2% above those of a method in VASP, whose static constant erred by about 25% against measured oxides. That one was 1.6 to 1.8 times too high for five of nine films with much La or Zr, and only 0.4 to 0.6 of the four highest measured constants, those of Nb₂O₅, SrTa₂O₆, LaLuO₃ and a bismuth borate.", "electronic_dielectric_constant": 3.81, "static_dielectric_constant": 23.6, "mean_born_charges_e": {"Hf": 4.66, "La": 4.12, "O": -2.34, "Si": 3.29}}, "run_times": ["r²SCAN+rVV10 relaxation, perturbation theory with a field and Allen–Feldman sums in our DFT code (100 atoms): 803 s on 16 vCPUs (AMD EPYC)."]}